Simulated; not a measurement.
{"formula": "Mn3RhP2", "space_group": "Pmc2_1", "property": "Bader charges", "method": {"name": "r²SCAN, with Bader's analysis of the density", "program": "our DFT code", "known_error": "In our tests on over 100 crystals, our DFT code's and VASP's mean charges of an element differed by 0.01 e in the median, and by about 0.3 e at most, in perchlorates, where our DFT code's match a calculation with all the electrons."}, "notes": ["Sites are numbered by element in the order of the structure's list, and are given only where an element's atoms differ by 0.05 e or more.", "A Bader charge is not an oxidation state: in a salt it's usually smaller, and in an alloy it also counts how the atoms share the space.", "Our own script averages the atoms' charges, and gives any maximum of the density on a bond between two like atoms of a non-metal or metalloid to those atoms.", "Electrons between the atoms, as in an electride, count as an atom's unless the density has a maximum there.", "The remaining notes are on the crystal's structure and ground state.", "r²SCAN can give a metal moments that are too large, or that the real one lacks, and can choose the wrong order.", "r²SCAN's large moments on Mn made several metals' volumes over 5% too large in our tests."], "structure": {"cell": {"a": 3.66, "b": 7.098, "c": 6.189}, "sites": [["Mn", "2a", 0, 0.0828, 0], ["Mn", "2a", 0, 0.3176, 0.3882], ["Mn", "2b", 0.5, 0.423, 0.06], ["Rh", "2b", 0.5, 0.1794, 0.6756], ["P", "2a", 0, 0.3771, 0.7726], ["P", "2b", 0.5, 0.1314, 0.2877]], "relaxed_in": "r²SCAN", "starting_structure": "a calculated one, made by putting other elements into a structure from the Materials Project or the Crystallography Open Database and relaxing it with the learned potential PET-OMat"}, "values": {"mean_charges_e": {"Mn": 0.82, "Rh": -0.47, "P": -0.99}, "charges_of_unlike_sites_e": {"Mn1": 0.95, "Mn2": 0.64, "Mn3": 0.87}, "mean_basin_volumes_Å3": {"Mn": 10.8, "Rh": 15.8, "P": 16.1}}, "ground_state": {"method": "r²SCAN", "program": "our DFT code", "energy_above_hull_meV_per_atom": 7, "magnetic_order": "ferrimagnetic"}, "run_times": {"this_property": ["Our DFT code, r²SCAN single point with Bader charges (12 atoms, 540 k-points, spin-polarised): 79 s on 16 vCPUs (AMD EPYC)."]}}